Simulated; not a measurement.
{"formula": "Sc2Pt9Zn", "space_group": "P4/mmm", "property": "orbital make-up of the electronic states", "method": {"name": "r²SCAN, with Löwdin's projections of the states", "program": "our DFT code", "known_error": "In our tests on 61 crystals, our DFT code and VASP agreed within 0.05 eV on a centre and 1 point on a share nine times in ten, but another choice of orbitals often changes a share by 10 to 60% of itself, and typically moves a centre by 0.1 eV, or by 0.3 for an early metal's d and 0.7 for a metal's p."}, "notes": ["Our DFT code projects the states on free atoms' orbitals, made orthogonal by Löwdin's method, and our own script averages over energy, so counts and shares are approximate.", "A shell's centre is the mean energy of the middle 80% of its filled states, over all its element's atoms, and its marks are the means around their 10% and 90% points. Its count includes its share of the bonds, so a formally empty shell has one too.", "In our tests against measurement (in arXiv:1505.05245 and arXiv:2007.11150), r²SCAN put the d states of Zn and Cd 1.6 to 3.2 eV too high.", "Energies are from the Fermi level, and states are counted down to −12 eV, or −17 for Sc 3d and Zn 3d. A shell may have gaps between its marks, so its centre is a mean and needn't be a level. Weight in a distant band can pull a mark far out, and the centre too.", "Densities of states are of both spins, and are converged to about 5%, except beside narrow peaks and in dips. Those at the Fermi level are averaged over about 0.1 eV, so beside a steep edge they take in its tail.", "The rest of the states lies in shells that aren't named, such as most elements' outer s, or in no orbital, as between the atoms. Most metals' empty p shells aren't projected on, so their neighbours' counts and shares take in part of that weight.", "The d shell of Sc is wide enough to take in part of the neighbours' states, so its weight in the filled states and at the Fermi level can be too high.", "These states are calculated without spin–orbit coupling, which would split Pt 5d."], "values": {"filled_shells": {"Sc 3d": {"electrons_per_atom": 1.9, "centre_eV": -3.11, "lower_mark_eV": -5.9, "upper_mark_eV": -0.6}, "Pt 5d": {"electrons_per_atom": 9.0, "centre_eV": -3.38, "lower_mark_eV": -5.7, "upper_mark_eV": -1.1}, "Zn 3d": {"electrons_per_atom": 10.0, "centre_eV": -7.06, "lower_mark_eV": -7.4, "upper_mark_eV": -5.7}}, "states_at_the_fermi_level_per_eV_per_atom": 0.76, "mean_states_per_eV_per_atom_in_ranges_from_the_fermi_level": {"−1.5 to 0 eV": 0.81, "−0.3 to 0 eV": 0.74, "0 to 0.3 eV": 0.67, "0 to 1.5 eV": 0.24}, "shares_at_the_fermi_level_percent": {"Pt 5d": 79, "Sc 3d": 5, "the rest": 15}, "states_at_the_fermi_level_per_eV_per_atom_of_its_element": {"Sc 3d": 0.24, "Pt 5d": 0.8, "Zn 3d": 0.013}}, "structure": {"cell": {"a": 3.96, "c": 11.803}, "sites": [["Sc", "2g", 0, 0, 0.3293], ["Pt", "1c", 0.5, 0.5, 0], ["Pt", "2e", 0, 0.5, 0.5], ["Pt", "2h", 0.5, 0.5, 0.3311], ["Pt", "4i", 0, 0.5, 0.1619], ["Zn", "1a", 0, 0, 0]], "relaxed_in": "r²SCAN", "starting_structure": "a calculated one from the Alexandria database"}, "ground_state": {"method": "r²SCAN", "program": "our DFT code", "energy_above_hull_meV_per_atom": 4, "magnetic_order": "none"}, "notes_on_the_results": {"notes": ["Within 1.5 eV of the Fermi level the density of states, per eV and atom and averaged over about 0.1 eV, is highest (1.22) at the lower end of that range. Within 1.5 eV of the Fermi level it is lowest (0.053) at +0.85 eV."]}, "run_times": {"this_property": ["Our DFT code, r²SCAN single point with density of states (12 atoms, 243 k-points, 1,734-point k-mesh for the density of states): 23 s on 16 vCPUs (AMD EPYC)."]}}